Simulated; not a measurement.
{"formula": "Sc3CrGa3Ge2", "space_group": "P-62m", "property": "orbital make-up of the electronic states", "method": {"name": "r²SCAN, with Löwdin's projections of the states", "program": "our DFT code", "known_error": "In our tests on 61 crystals, our DFT code and VASP agreed within 0.05 eV on a centre and 1 point on a share nine times in ten, but another choice of orbitals often changes a share by 10 to 60% of itself, and typically moves a centre by 0.1 eV, or by 0.3 for an early metal's d and 0.7 for a metal's p."}, "notes": ["Our DFT code projects the states on free atoms' orbitals, made orthogonal by Löwdin's method, and our own script averages over energy, so counts and shares are approximate.", "A shell's centre is the mean energy of the middle 80% of its filled states, over all its element's atoms, and its marks are the means around their 10% and 90% points. Its count includes its share of the bonds, so a formally empty shell has one too.", "Energies are from the Fermi level, and states are counted down to −17 eV. A shell may have gaps between its marks, so its centre is a mean and needn't be a level. Weight in a distant band can pull a mark far out, and the centre too.", "Densities of states are of both spins, and are converged to about 5%, except beside narrow peaks and in dips. Those at the Fermi level are averaged over about 0.1 eV, so beside a steep edge they take in its tail.", "The rest of the states lies in shells that aren't named, such as most elements' outer s, or in no orbital, as between the atoms. Most metals' empty p shells aren't projected on, so their neighbours' counts and shares take in part of that weight.", "The d shell of Sc is wide enough to take in part of the neighbours' states, so its weight in the filled states and at the Fermi level can be too high.", "The remaining notes are on the crystal's structure and ground state.", "r²SCAN puts the magnetic metals Cr, Fe and Co too low in energy beside many of their compounds, so one that has been made can seem unstable, most of all where that element is among its competing phases.", "A non-collinear magnetic order, of which none was calculated, may be lower.", "r²SCAN can give a metal moments that are too large, or that the real one lacks, and can choose the wrong order."], "caution": "The crystal's structure or ground state is in some doubt; see the notes after the results.", "values": {"filled_shells": {"Sc 3d": {"electrons_per_atom": 1.9, "centre_eV": -2.28, "lower_mark_eV": -6.5, "upper_mark_eV": -0.5}, "Cr 3d": {"electrons_per_atom": 5.1, "centre_eV": -2.21, "lower_mark_eV": -4.0, "upper_mark_eV": -0.9}, "Ga 4s": {"electrons_per_atom": 1.1, "centre_eV": -7.12, "lower_mark_eV": -10.6, "upper_mark_eV": -2.6}, "Ga 4p": {"electrons_per_atom": 2.3, "centre_eV": -3.76, "lower_mark_eV": -8.9, "upper_mark_eV": -1.2}, "Ge 4s": {"electrons_per_atom": 1.3, "centre_eV": -9.34, "lower_mark_eV": -11.1, "upper_mark_eV": -4.6}, "Ge 4p": {"electrons_per_atom": 3.1, "centre_eV": -3.46, "lower_mark_eV": -7.1, "upper_mark_eV": -1.4}}, "states_at_the_fermi_level_per_eV_per_atom": 0.29, "mean_states_per_eV_per_atom_in_ranges_from_the_fermi_level": {"−1.5 to 0 eV": 0.38, "−0.3 to 0 eV": 0.23, "0 to 0.3 eV": 0.39, "0 to 1.5 eV": 0.71}, "shares_at_the_fermi_level_percent": {"Sc 3d": 52, "Cr 3d": 19, "Ga 4p": 13, "Ge 4p": 7, "Ga 4s": 2, "Ge 4s": 1, "the rest": 6}, "states_at_the_fermi_level_per_eV_per_atom_of_its_element": {"Sc 3d": 0.46, "Cr 3d": 0.5, "Ga 4s": 0.017, "Ga 4p": 0.12, "Ge 4s": 0.016, "Ge 4p": 0.087}}, "structure": {"cell": {"a": 6.725, "c": 4.022}, "sites": [["Sc", "3f", 0.4179, 0, 0], ["Cr", "1a", 0, 0, 0], ["Ga", "3g", 0.7558, 0, 0.5], ["Ge", "2d", "1/3", "2/3", 0.5]], "relaxed_in": "r²SCAN", "starting_structure": "a calculated one from the Alexandria database"}, "ground_state": {"method": "r²SCAN", "program": "our DFT code", "energy_above_hull_meV_per_atom": 37, "magnetic_order": "antiferromagnetic", "kind_of_order_is_decided_in_this_method": false}, "notes_on_the_results": {"notes": ["Within 1.5 eV of the Fermi level the density of states, per eV and atom and averaged over about 0.1 eV, is highest (1.02) at +0.95 eV. Within 1.5 eV of the Fermi level it is lowest (0.22) at −0.20 eV.", "The remaining notes are on the crystal's structure and ground state.", "The magnetic order is undecided, since the lowest states are too close to rank with confidence.", "In its magnetic order, a distortion shifts atoms by up to 0.03 Å, which is averaged out in the structure that is given."]}, "run_times": {"this_property": ["Our DFT code, r²SCAN single point with density of states (36 atoms, 6×6×6 k-mesh, 11×11×11 k-mesh for the density of states, spin-polarised): 30 min on 16 vCPUs (AMD EPYC)."]}}